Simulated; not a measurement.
{"material": "amorphous Hf₅₉La₃₀Si₁₁ oxide", "family": "amorphous high-κ oxides", "design": {"base": "Hf", "second": "La", "second_percent": 30, "third": "Si", "third_percent": 11, "fourth": null, "fourth_percent": 0, "nitrogen": 0}, "nominal_atomic_percent": {"Hf": 20.7, "La": 10.53, "O": 64.91, "Si": 3.86}, "method": "The learned potential PET-MAD-S 1.6 cooled 6 melts of about 99 atoms (starting temperature 4100 to 4500 K) at 91 to 99 K/ps, with its pressure corrected to DFT's, to 45% of their starting temperature, and then to 300 K in a few ps. r²SCAN+rVV10 then relaxed each glass's atoms and volume at 0 K. Springs kept the hot anions from pairing. So fast a quench leaves more disorder than a real glass has, and the composition may really crystallise or unmix. VASP then calculated the cells in r²SCAN+rVV10 at one k-point, without spin. A cell counts as relaxed if no force is over 0.15 eV/Å. A learned potential proposes how the ions follow a strain or a field, and directions in which it slides are pinned. That can leave one cell's modulus a fifth too high. The moduli are Voigt's averages, an upper bound. Neighbours are counted within 1.32 times the cation's usual distance to its three nearest anions, and their means are over the cations. The mean bond length averages each kind of bond's median. The formation energy is from the elements' crystals and molecules, whose runs had their own cutoff and k-meshes, with no correction. The electrons' responses are plain r²SCAN's. The spectrum is of independent electrons on a finer mesh, with the empty bands raised by HSE06's shift. Tauc's line is fitted where α is 30,000 to 200,000 per cm, and no gap is given where it ends well below the cells' lowest transitions. The index is at 633 nm, from ε∞ in a finite field, with that spectrum's dispersion.", "check_against_measurements": {"summary": "Against measurements on dense films and bulk glasses of oxides and oxynitrides, this method's mean error, and its root-mean-square error in a change, were: density 1% low and 5% (45 cases); Young's modulus 18% low and 21% (29 cases); index 1% high and 3% (34 cases); dielectric constant κ 3% low and 37% (76 cases); Tauc gap 13% low and 23% (31 cases, and 1 with no value). Over amorphous materials of all sorts, they were 1% high and 2% for 50 bond lengths, and 1% high and 13% for 53 coordination numbers. No formation energy or thermal conductivity was compared.", "properties": {"density": {"bar": "met", "least_change_taken_as_resolved": "12%"}, "Young's modulus": {"bar": "missed, with an error in a change of 21% (23% among films), against a bar of 11% and 64% for predicting no change", "least_change_taken_as_resolved": "26%"}, "refractive index": {"bar": "missed, with an error in a change of 4.1% among films, against a bar of 3.5% and 19% for predicting no change", "least_change_taken_as_resolved": "7%"}, "dielectric constant κ": {"bar": "missed, with an error in a change of 37% (45% among films), against a bar of 15% and 90% for predicting no change", "least_change_taken_as_resolved": "57%"}, "Tauc gap": {"bar": "missed, with an error in a change of 23%, against a bar of 9% and 39% for predicting no change", "least_change_taken_as_resolved": "26%"}, "mean bond length": {"bar": "missed, with an error in a change of 2.7% among films, against a bar of 2% and 22% for predicting no change", "least_change_taken_as_resolved": "4%"}, "mean coordination number": {"bar": "missed, with an error in a change of 13% (15% among films), against a bar of 10% and 69% for predicting no change", "least_change_taken_as_resolved": "17%"}}}, "known_limit": "In the comparison with measurements, five of nine films with much La or Zr had a calculated κ of 1.6 to 1.8 times the measured one, though two of LaLuO₃ had a third too little. So a rise in κ that comes from adding either may not be real.", "density_g_per_cm3": {"mean": 7.546, "standard_error": 0.102, "cells": 6}, "youngs_modulus_gpa": {"mean": 102.366, "standard_error": 8.847, "cells": 6}, "refractive_index": {"mean": 1.985, "standard_error": 0.011, "cells": 4}, "static_dielectric_constant": {"mean": 17.92, "standard_error": 0.755, "cells": 4}, "tauc_gap_ev": {"mean": 5.654, "standard_error": 0.03, "cells": 4}, "mean_coordination": {"mean": 6.24, "standard_error": 0.106, "cells": 6}, "mean_bond_length_angstrom": {"mean": 2.204, "standard_error": 0.006, "cells": 6}, "formation_energy_ev_per_atom": {"mean": -3.68, "standard_error": 0.009, "cells": 6}, "reuss_lower_bound_on_youngs_modulus_gpa": 83.402, "neighbours": {"Hf": {"O": {"number": 6.171, "median_distance_angstrom": 2.098}}, "La": {"O": {"number": 7.21, "median_distance_angstrom": 2.502}}, "O": {"Hf": {"number": 1.971, "median_distance_angstrom": 2.098}, "La": {"number": 1.161, "median_distance_angstrom": 2.502}, "Si": {"number": 0.239, "median_distance_angstrom": 1.627}}, "Si": {"O": {"number": 4.0, "median_distance_angstrom": 1.627}}}, "spectrum": {"note": "Near and below the gap it includes the defect states that so fast a quench leaves.", "photon_energy_ev": [4.7, 5.2, 5.7, 6.2, 6.7, 7.2, 7.7, 8.2, 8.7], "epsilon_2": [0.0, 0.0, 0.045, 0.423, 1.44, 2.912, 3.944, 4.496, 4.71]}, "notes_on_the_results": {"remarks": ["HSE06's highest filled and lowest empty levels at Γ, which may be a defect's, lie 5.54, 5.35, 5.45, 5.46 eV apart in the cells. It puts the six levels on each side of the gap 1.18 eV further apart, on average, than r²SCAN does.", "Tauc's line is fitted to the cells' mean r²SCAN spectrum of independent electrons, raised by that much, where α is 30,000 to 200,000 cm⁻¹. α first reaches 10,000 cm⁻¹ at 5.85 eV and 100,000 cm⁻¹ at 6.45 eV.", "The cells' own indices are 1.973, 1.969, 2.016, 1.983, and those cells' mean density is 7.416 g/cm³."]}, "run_times": ["melt and quench on the learned potential PET-MAD-S 1.6 (with VASP's single points, to correct its pressure), 6 runs (97 to 102 atoms): 4,172 to 11,183 s each on 4 vCPUs (AMD EPYC, Intel Xeon).", "r²SCAN+rVV10 relaxation in VASP, 6 runs (97 to 102 atoms): 709 to 2,314 s each on 16 vCPUs (AMD EPYC, Intel Xeon).", "r²SCAN response to a field in VASP, 4 runs (97 to 102 atoms): 1,216 to 4,374 s each on 16 vCPUs (AMD EPYC, Intel Xeon).", "r²SCAN+rVV10 force constants in VASP, 4 runs (97 to 102 atoms): 734 to 1,434 s each on 16 vCPUs (AMD EPYC, Intel Xeon).", "r²SCAN+rVV10 elastic constants in VASP, 6 runs (97 to 102 atoms): 1,402 to 3,711 s each on 16 vCPUs (AMD EPYC).", "HSE06 levels in VASP, 4 runs (97 to 102 atoms): 359 to 520 s each on 16 vCPUs (AMD EPYC).", "r²SCAN optical spectrum in VASP, 4 runs (97 to 102 atoms): 882 to 1,553 s each on 16 vCPUs (AMD EPYC)."]}